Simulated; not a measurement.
{"formula": "Ba8Y4CuW3O24", "space_group": "I4/mmm", "property": "orbital make-up of the electronic states", "method": {"name": "r²SCAN+U (U = 3 eV on Cu and 3 eV on W), with Löwdin's projections of the states", "program": "our DFT code", "known_error": "In our tests on eleven compounds of Cr to Ni, VASP's U, which acts on other orbitals than our DFT code's, gave the d states 1 to 9 points more of the valence edge, in one made the lowest empty state another band's, and moved the d states' centre up by up to 0.4 eV and the anion's p down by up to 0.6 in the five where those were compared, while another choice of orbitals often changes a share by 10 to 60% of itself."}, "notes": ["Our DFT code projects the states on free atoms' orbitals, made orthogonal by Löwdin's method, and our own script averages over energy, so counts and shares are approximate.", "A shell's centre is the mean energy of the middle 80% of its filled states, over all its element's atoms, and its marks are the means around their 10% and 90% points. Its count includes its share of the bonds, so a formally empty shell has one too.", "What a shell has below the lowest energy that is counted, as in the 2s bands of N, O and F, is left out, so its count can be short.", "Energies are from the valence-band top, and states are counted down to −12 eV, or −17 for Ba 5p. A shell may have gaps between its marks, so its centre is a mean and needn't be a level. Weight in a distant band can pull a mark far out, and the centre too.", "The U lowers the filled states of the shell that it acts on and raises the empty ones, so these figures depend on its size.", "The shares of the highest filled and the lowest empty state are means over any states that are degenerate with them. Those within 0.3 eV can differ, since a flatter band nearby can outweigh that state.", "The rest of the states lies in shells that aren't named, such as most elements' outer s, or in no orbital, as between the atoms. Most metals' empty p shells aren't projected on, so their neighbours' counts and shares take in part of that weight.", "The empty d shell of Ba is projected on for the shares, and not for the counts.", "The d shells of Ba and Y are wide enough to take in part of the neighbours' states, so their weight in the filled states can be too high.", "These states are calculated without spin–orbit coupling, which would split Ba 5p and W 5d.", "The remaining notes are on the crystal's structure and ground state.", "In our tests on ten oxides and oxychlorides of divalent Cu, the gap in r²SCAN with a U missed measured ones by 0.4 eV on average, and was from 1.0 too narrow to 0.4 too wide.", "r²SCAN+U can choose the wrong magnetic order, or give one to a crystal that really has none."], "caution": "The crystal's structure or ground state is in some doubt; see the notes after the results.", "structure": {"cell": {"a": 8.377, "c": 17.075}, "sites": [["Ba", "16m", 0.2318, 0.2318, 0.1182], ["Y", "4c", 0, 0.5, 0], ["Y", "4e", 0, 0, 0.2578], ["Cu", "2a", 0, 0, 0], ["W", "2b", 0, 0, 0.5], ["W", "4d", 0, 0.5, 0.25], ["O", "4e", 0, 0, 0.1349], ["O", "4e", 0, 0, 0.3887], ["O", "8g", 0, 0.5, 0.1355], ["O", "8i", 0.2428, 0, 0], ["O", "8j", 0.2693, 0.5, 0], ["O", "16n", 0, 0.2712, 0.2535]], "relaxed_in": "r²SCAN+U (U = 3 eV on Cu and 3 eV on W)", "starting_structure": "a calculated one from the Materials Project"}, "values": {"filled_shells": {"Ba 5p": {"electrons_per_atom": 5.9, "centre_eV": -12.21, "lower_mark_eV": -12.5, "upper_mark_eV": -11.5}, "Y 4d": {"electrons_per_atom": 1.3, "centre_eV": -3.71, "lower_mark_eV": -6.1, "upper_mark_eV": -2.0}, "Cu 3d": {"electrons_per_atom": 9.2, "centre_eV": -3.38, "lower_mark_eV": -5.0, "upper_mark_eV": -1.1}, "W 5d": {"electrons_per_atom": 2.9, "centre_eV": -5.66, "lower_mark_eV": -6.4, "upper_mark_eV": -5.2}, "O 2p": {"electrons_per_atom": 5.0, "centre_eV": -3.31, "lower_mark_eV": -5.7, "upper_mark_eV": -1.7}}, "shares_within_0.3_eV_of_the_valence_band_top_percent": {"O 2p": 56, "Cu 3d": 36, "Y 4d": 3, "Ba 5d": 1, "the rest": 5}, "shares_within_0.3_eV_of_the_conduction_band_bottom_percent": {"W 5d": 57, "Y 4d": 17, "O 2p": 15, "Ba 5d": 7, "the rest": 3}, "shares_of_the_highest_filled_state_percent": {"O 2p": 60, "Cu 3d": 33, "Y 4d": 2, "Ba 5d": 1, "the rest": 5}, "shares_of_the_lowest_empty_state_percent": {"W 5d": 58, "Y 4d": 23, "O 2p": 10, "Ba 5d": 7, "the rest": 3}}, "ground_state": {"method": "r²SCAN+U", "program": "our DFT code", "energy_above_hull_meV_per_atom": 19, "magnetic_order": "antiferromagnetic"}, "notes_on_the_results": {"notes": ["The highest energy at which Ba 5p holds most of the states is −11.84 eV, and the next band begins 5.20 eV above that.", "The remaining notes are on the crystal's structure and ground state.", "The electrons with a U may settle in several states, and this is the lowest that a search found in this cell."]}, "run_times": {"this_property": ["Our DFT code, r²SCAN+U single point with density of states, 2 runs (80 atoms, 3×3×3 k-mesh, 180-point k-mesh for the density of states, spin-polarised): 8.7 to 11 min each on 16 vCPUs (AMD EPYC).", "Of these, the runs added for the analysis of the shells (methods run: r²SCAN+U) used 2.3 vCPU-hours.", "Of these, the runs added for the analysis of the band edges (methods run: r²SCAN+U) used 3.0 vCPU-hours.", "A calculation may also rest on runs that weren't added for it."]}}